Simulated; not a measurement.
{"subject": "Segregation of C as an interstitial to the coincidence interface of B20 CoSi(001) with two sheets of graphene", "series": ["Guests as interstitials at the coincidence interface of B20 CoSi(001) with two sheets of graphene, in which the guest changes", "C as an interstitial at the interfaces of CoSi (B20), in which the other material or the faces that meet changes"], "method": "Plane-wave PAW r²SCAN+rVV10, at a cutoff of 510 eV, with no spin–orbit coupling, zero-point energy or entropy. The periodic cell has 156 sites and one guest for every 0.77 nm² of the interface, 8.7 Å from its images. Its size is fixed, and its second interface, whose atoms are held, is 14.8 Å away across the CoSi. The learned potential PET-MAD proposed forms at the interface from 66 starts. r²SCAN+rVV10 relaxed 10 of those forms, mostly the likeliest to be lowest. The perfect crystal, in a cell of 128 sites, was searched likewise. Throughout, the perfect crystal included, the guest is an added atom. It may prefer another sort of site, which isn't compared here. A guest beside a vacancy wasn't tried, and a large one may lie lower there. Nor was it tried on the sites of the C or inside that, where it may lie lower. Relaxations ran to 0.015 eV/Å, looser than the program's default, on 5 k-points with a Gaussian smearing of 0.25 eV. Each energy is a single point on 34 k-points, at a smearing of 0.15 eV, with a search for lower electronic states, extrapolated to no smearing. In those the program solves a few k-points and interpolates to the rest, which isn't its default, and the search's trials take a coarser mesh. The other cells' meshes are about as dense. The other methods are such single points on r²SCAN+rVV10's lowest structures, scaled to their own volume of CoSi: rev-vdW-DF2 (390 eV, lengths × 1.0103) and RPBE+D4 (390 eV, lengths × 0.9977). Neighbours are an element's atoms up to 1.25 times as far as its nearest. A segregation energy is a form's energy less that of the guest's lowest form in the perfect crystal, so a negative one means that the interface binds it. Whether the guest would dissolve or precipitate isn't tested.", "known_errors": "In our tests on 6 cases at interfaces, twice the area moved the lowest segregation energy by 0.04 eV on average (8% of the mean size, and at most 0.11 eV), and the change in the work of separation by 0.07 eV on average (8% of the mean size, and at most 0.18 eV). Harder searches on other potentials found a form over 0.05 eV lower, in the bulk or at the interface, in none of 20 random cases, and on the faces in 4 of 20. None of those tests had a compound wire or SiO2. An added guest in a conducting compound has many forms. ", "lab_check": "Too few measurements could be compared to pass or fail our segregation energies at interfaces. Against the only one, a loosely measured enthalpy at Al's interface with Al₂O₃, r²SCAN bound the guest too weakly, by 57% of the measured size.", "clean_interface": {"method": "r²SCAN+rVV10", "surface_cells_of_wire_and_partner": [4, 15], "angle_between_their_shortest_lattice_vectors_deg": 15.0, "wire_strain_percent": 0, "partner_principal_strains_percent": [0.8, -3.0], "wire_thickness_A": 14.8, "partner_thickness_A": 6.5, "wire_atoms_in_a_full_layer": 16, "wire_atoms_added_at_the_interface": 0, "wires_outer_layers": [{"atoms": 16, "spacing_from_the_partners_first_layer_A": 3.54}], "pairs_across_the_interface": {"Co-C": {"shortest_A": 3.15}, "Si-C": {"shortest_A": 3.19}}, "work_of_separation_J_m2": 0.43, "work_of_parting_one_layer_within_the_wire_J_m2": 3.85, "doubts": ["Some of these results are doubtful; see the notes after them."], "found_by": "learned potentials' searches over translations and the number of the wire's formula units, with the lowest forms relaxed in r²SCAN+rVV10. The orientation and termination were chosen, and the interface was kept sharp.", "notes_on_the_results": {"doubts": ["It has an electronic state 0.74 eV a cell below the one in which it was relaxed."]}}, "doubts": ["Some of these results are doubtful; see the notes after them."], "in_the_perfect_crystal": [{"form": "interstitial", "r²SCAN+rVV10": {"nearest_site_of_the_clean_cell_A": 1.26, "guest_to_neighbours_A": {"Si": [1.73, 1.77], "Co": [1.8, 1.94, 2.01]}, "guest_Voronoi_volume_A3": 7.6, "largest_move_of_the_host_A": 0.48, "guest_Bader_charge_e": -2.05, "guest_Hirshfeld_moment_muB": 0.0}, "rev-vdW-DF2": {"guest_Hirshfeld_moment_muB": 0.0}, "RPBE+D4": {"guest_Hirshfeld_moment_muB": 0.0}}, {"form": "interstitial", "r²SCAN+rVV10": {"nearest_site_of_the_clean_cell_A": 1.77, "guest_to_neighbours_A": {"Co": [1.85, 1.85, 1.85], "Si": [1.91, 1.91, 1.91]}, "guest_Voronoi_volume_A3": 6.7, "largest_move_of_the_host_A": 0.17, "guest_Bader_charge_e": -2.16, "guest_Hirshfeld_moment_muB": 0.0, "above_the_lowest_eV": 0.04}}], "at_the_interface": [{"form": "interstitial, 1.6 Å from the plane", "such_places_per_nm2": 1.31, "r²SCAN+rVV10": {"nearest_site_of_the_clean_cell_A": 1.23, "guest_to_neighbours_A": {"Si": [1.76, 1.8], "Co": [1.95, 1.98, 2.17]}, "guest_Voronoi_volume_A3": 10.7, "largest_move_of_the_host_A": 0.67, "guest_Bader_charge_e": -2.14, "guest_Hirshfeld_moment_muB": 0.02, "segregation_energy_eV": -2.62}, "rev-vdW-DF2": {"guest_Hirshfeld_moment_muB": 0.0}}, {"form": "interstitial, 1.2 Å from the plane", "such_places_per_nm2": 1.31, "r²SCAN+rVV10": {"nearest_site_of_the_clean_cell_A": 1.41, "guest_to_neighbours_A": {"Si": [1.77, 1.81], "Co": [1.98, 2.01]}, "guest_Voronoi_volume_A3": 12.0, "largest_move_of_the_host_A": 0.43, "guest_Bader_charge_e": -2.02, "guest_Hirshfeld_moment_muB": 0.17, "segregation_energy_eV": -2.62}}, {"form": "interstitial, 1.2 Å from the plane", "such_places_per_nm2": 1.31, "r²SCAN+rVV10": {"nearest_site_of_the_clean_cell_A": 1.41, "guest_to_neighbours_A": {"Si": [1.77, 1.81], "Co": [1.98, 2.0]}, "guest_Voronoi_volume_A3": 12.0, "largest_move_of_the_host_A": 0.43, "guest_Bader_charge_e": -2.02, "guest_Hirshfeld_moment_muB": 0.16, "segregation_energy_eV": -2.61}}, {"form": "interstitial, 1.2 Å from the plane", "such_places_per_nm2": 1.31, "r²SCAN+rVV10": {"nearest_site_of_the_clean_cell_A": 1.42, "guest_to_neighbours_A": {"Si": [1.77, 1.81], "Co": [1.98, 2.02]}, "guest_Voronoi_volume_A3": 12.0, "largest_move_of_the_host_A": 0.42, "guest_Bader_charge_e": -2.03, "guest_Hirshfeld_moment_muB": 0.17, "segregation_energy_eV": -2.59}}, {"form": "interstitial, 1.6 Å from the plane", "such_places_per_nm2": 1.31, "r²SCAN+rVV10": {"nearest_site_of_the_clean_cell_A": 1.25, "guest_to_neighbours_A": {"Si": [1.76, 1.79], "Co": [1.95, 1.98, 2.16]}, "guest_Voronoi_volume_A3": 10.7, "largest_move_of_the_host_A": 0.64, "guest_Bader_charge_e": -2.15, "guest_Hirshfeld_moment_muB": 0.02, "segregation_energy_eV": -2.59}}, {"form": "interstitial, 1.2 Å from the plane", "such_places_per_nm2": 1.31, "r²SCAN+rVV10": {"nearest_site_of_the_clean_cell_A": 1.43, "guest_to_neighbours_A": {"Si": [1.77, 1.81], "Co": [1.98, 2.0]}, "guest_Voronoi_volume_A3": 11.8, "largest_move_of_the_host_A": 0.4, "guest_Bader_charge_e": -2.03, "guest_Hirshfeld_moment_muB": 0.17, "segregation_energy_eV": -2.59}}], "lowest_form": {"segregation_energy_eV": {"r²SCAN+rVV10": -2.62, "rev-vdW-DF2": -2.34}, "agreement": "The methods agree on the sign. In r²SCAN+rVV10 and rev-vdW-DF2 the interface binds the guest. They span 0.28 eV, or 11% of the largest."}, "cohesion": {"method": "The cell is parted between its two materials by 13 Å of vacuum, with a dipole correction, and relaxed. The change in the work of separation is the guest's energy on the faces less that in its lowest form at the interface (Rice and Wang's measure), so a positive one strengthens it and a negative one embrittles it. This is ideal brittle parting, with no plasticity, and it matters only as far as the guest gathers there. r²SCAN+rVV10 relaxed 9 of the potential's forms on the faces. The two materials stay joined at the cell's second interface.", "lab_check": "This sort missed its lab check, of the sign of a guest's effect on adhesion. With the guest in the lowest form that counted on either face, r²SCAN (in some cases r²SCAN+rVV10) had the right sign in 12 of 13 cases where it lowers a measured adhesion, and in 6 of 11 where it raises one (3 of 11 before we found values on oxides' faces unsound, and stopped counting them). With the guest kept on the wire's face those were 9 of 13 and 9 of 11. Most of the measurements are loose, and a bare face can be far more reactive than a real one.", "doubts": ["Some of these results are doubtful; see the notes after them."], "with_the_guest_on_the_face_of_the_wire": {"form": "added, 0.5 Å beyond the outermost plane of the face of CoSi", "r²SCAN+rVV10": {"guest_to_neighbours_A": {"Si": [1.77, 1.81], "Co": [2.04, 2.06]}, "largest_move_of_the_host_A": 0.39, "guest_Bader_charge_e": -2.05, "guest_Hirshfeld_moment_muB": 0.21, "change_in_work_function_eV": 0.06, "segregation_energy_eV": -2.72}, "rev-vdW-DF2": {"guest_Hirshfeld_moment_muB": 0.0}, "RPBE+D4": {"guest_Hirshfeld_moment_muB": 0.01}, "change_in_work_of_separation_eV_per_guest": {"r²SCAN+rVV10": -0.09, "rev-vdW-DF2": -0.14}, "at_this_coverage": {"r²SCAN+rVV10": {"J_m2": -0.02, "percent_of_the_clean_work": -4.4}}, "agreement": "The methods agree on the sign. In r²SCAN+rVV10 and rev-vdW-DF2 it lowers the work of separation of the interface. They span 0.05 eV, or 36% of the largest.", "on_another_form": "In rev-vdW-DF2 the change is that of another of r²SCAN+rVV10's forms there, which lies lower in that method."}, "with_the_guest_on_the_face_of_the_other_material": {"form": "added, 1.8 Å beyond the outermost plane of the face of C", "r²SCAN+rVV10": {"guest_to_neighbours_A": {"C": [1.52, 1.52]}, "largest_move_of_the_host_A": 0.54, "guest_Bader_charge_e": -0.07, "guest_Hirshfeld_moment_muB": 0.47, "change_in_work_function_eV": 1.28, "segregation_energy_eV": 2.1}, "rev-vdW-DF2": {"guest_Hirshfeld_moment_muB": 0.34}, "RPBE+D4": {"guest_Hirshfeld_moment_muB": 0.36}, "change_in_work_of_separation_eV_per_guest": {"r²SCAN+rVV10": 4.72, "rev-vdW-DF2": 4.7}, "at_this_coverage": {"r²SCAN+rVV10": {"J_m2": 0.99, "percent_of_the_clean_work": 229.8}}, "agreement": "The methods agree on the sign. In r²SCAN+rVV10 and rev-vdW-DF2 it raises the work of this parting, which isn't the easiest. They span 0.02 eV, or 0% of the largest."}, "notes_on_the_results": {"doubts": ["In r²SCAN+rVV10 and RPBE+D4, on the faces, the cell without the guest is magnetic, which may be an artefact."]}}, "structure": {"about": "The lowest form at the interface, relaxed in r²SCAN+rVV10, in Å, from the guest outwards. The interface is normal to z.", "cell": [[8.749, 0.0, 0.0], [0.0, 8.749, 0.0], [1.906, 1.47, 21.306]], "atoms": "C 0.00 0.00 0.00; Si 1.20 -1.24 0.37; Si -0.72 1.47 -0.75; Co -1.52 -0.90 -0.83; Co 1.53 1.25 -0.08; Co 0.69 -0.06 -2.05; Co -2.87 1.25 -0.04; Si -0.58 -3.09 -0.59; Co 2.96 -0.99 -0.87; C -0.25 0.45 3.23; Si -1.47 -0.06 -2.95; Si 1.54 2.12 -2.17; C 1.10 0.06 3.25; Si 1.54 -2.27 -2.14; C -1.23 -0.53 3.21; Si 0.72 3.42 -0.04; Co 1.63 -3.26 -0.07; C -0.65 1.81 3.20; Co -0.61 2.16 -3.02; Si -3.64 -0.97 -0.03; Co -0.59 -2.20 -3.01; C 1.50 -1.30 3.26; C -0.83 -1.88 3.23; Co -1.52 3.49 -0.87; C 2.08 1.04 3.21; Si 3.72 1.27 -0.64; C 0.52 -2.28 3.27; C -2.58 -0.13 3.17; Si 2.90 -0.07 -2.96; Si -2.87 2.12 -2.16; Co -2.79 -3.14 -0.07; Si -2.83 -2.26 -2.16; C 0.33 2.79 3.21; Co -3.72 -0.03 -2.15; C 1.69 2.39 3.21; C -2.00 2.20 3.17; Si 0.72 -0.89 -4.32; C -2.98 1.22 3.14; Co 2.90 3.41 -0.87; C 2.86 -1.69 3.24; C -1.81 -2.86 3.20; C 3.44 0.64 3.19; Co 1.57 1.24 -4.29; C -3.56 -1.11 3.19; C 0.91 -3.63 3.24; Co 0.66 -4.41 -2.18; Si 3.80 -3.13 -0.65; Si -3.66 3.44 -0.03; C 3.83 -0.71 3.20; C -3.17 -2.46 3.19; C -0.06 4.14 3.22; Co -2.80 1.26 -4.30; Co 3.77 2.16 -3.03; Co 3.79 -2.22 -3.03; C -2.39 3.56 3.19; C 2.67 3.37 3.20; Si -0.66 1.29 -5.16; Co -1.52 -0.94 -5.19; C 3.25 -3.04 3.22; Si -1.47 -4.42 -2.98; Co 1.58 -3.12 -4.30; Si 0.71 3.48 -4.35; C 2.27 -4.02 3.22; C 4.41 1.62 3.16; C -1.42 4.53 3.21; Si -3.66 -0.89 -4.35; C 4.02 2.97 3.17; Co -2.79 -3.12 -4.30; Co 2.85 -0.94 -5.20; Si -0.65 -3.07 -5.15; Si 2.90 -4.44 -2.97; Co -3.70 -4.41 -2.16; C -3.75 3.95 3.18; Co -1.52 3.44 -5.21; Si 3.71 1.29 -5.16; C -0.14 0.51 6.47; Co 0.66 -0.03 -6.47; C 0.26 -0.85 6.49; C 4.60 -3.44 3.20; Si -3.67 3.48 -4.36; C 0.84 1.49 6.47; C -1.49 0.90 6.47; C -0.72 -1.82 6.48; C 1.61 -1.24 6.50; Co 2.85 3.43 -5.21; C 2.20 1.09 6.47; C -2.47 -0.07 6.48; C -2.07 -1.43 6.47; C 2.59 -0.26 6.48; Si 1.53 2.11 -6.53; Si 3.72 -3.08 -5.16; Si 1.53 -2.26 -6.53; C 0.45 2.84 6.49; C -1.88 2.26 6.47; C -0.32 -3.18 6.48; C 2.01 -2.60 6.49; C -0.91 3.24 6.47; Si -2.84 2.12 -6.53; Co -3.71 -0.02 -6.48; Si -2.84 -2.25 -6.53; Si -1.48 -0.07 -7.34; C 1.03 -3.57 6.50; C 3.18 2.07 6.49; C -3.05 -2.41 6.45; C 3.95 -0.66 6.46; C 1.43 3.82 6.52; C -3.24 2.65 6.48; Co -0.61 2.16 -7.39; Co -0.61 -2.21 -7.38; Co 0.66 -4.40 -6.48; C 2.78 3.42 6.51; Si 2.90 -0.07 -7.34; C 3.36 -2.99 6.48; C -2.65 -3.76 6.46; C 4.34 -2.01 6.46; C -1.30 4.59 6.47; C 4.53 1.67 6.48; C 4.93 0.32 6.47; C -3.63 4.01 6.49; Co -3.71 -4.40 -6.49; C 3.76 4.40 6.49; Si -1.48 -4.44 -7.34; Si 0.71 -0.89 -8.72; Co 1.59 1.25 -8.67; Si 2.90 -4.44 -7.34; Co -4.99 2.16 -7.38; Co -4.98 -2.21 -7.39; Co -2.79 1.25 -8.67; Co 1.59 -3.12 -8.67; Si 0.71 3.48 -8.72; Si -3.67 -0.89 -8.72; Co -2.78 -3.12 -8.67; Si -0.65 1.31 -9.54; Co -1.53 -0.92 -9.54; Co 1.26 -0.71 9.67; Si 0.45 1.49 9.67; Co 2.84 -0.92 -9.54; Si -0.65 -3.07 -9.53; Si -3.67 3.48 -8.72; Si 0.44 -2.89 9.67; Co -3.11 -0.69 9.68; Co -1.53 3.45 -9.54; Si -0.93 -0.76 10.26; Co 1.26 3.67 9.67; Co 2.84 3.45 -9.54; Co -1.77 1.46 10.48; Co -3.12 3.68 9.67; Si 3.44 -0.76 10.26; Si -5.03 1.31 -9.53; Co 2.60 1.46 10.48; Si -0.93 3.62 10.25; Si 4.82 1.50 9.67; Co -1.77 -2.91 10.48; Si 4.82 -2.87 9.68; Co 2.60 -2.91 10.48; Si -5.03 -3.06 -9.53; Si 3.44 3.61 10.26"}, "notes_on_the_results": {"doubts": ["r²SCAN gives CoSi moments here that are probably that functional's error, and which have moved its values at such interfaces by up to about 30%. So the other methods are the better guide.", "In r²SCAN+rVV10, at the interface, the final single point has forces of up to 0.39 eV/Å, so the form may lie somewhat lower.", "In r²SCAN+rVV10, at the interface, the cell without the guest is magnetic, which may be an artefact.", "In RPBE+D4, at the interface, there's no value. Another form or spin state lies over 0.05 eV below r²SCAN+rVV10's lowest there, in that method."]}, "run_times": ["r²SCAN+rVV10 stresses of the perfect crystal, for its lattice, in the DFT code (8 atoms): 21 s on 16 vCPUs (AMD EPYC).", "relaxations with the learned potential PET-MAD, which propose the guest's sites, 4 runs (128 to 156 atoms): 207 to 520 s each on 16 vCPUs (AMD EPYC, Intel Xeon).", "r²SCAN+rVV10 relaxation, 22 runs (128 to 157 atoms): 109 to 1,762 s each on 8 vCPUs (AMD EPYC, Intel Xeon).", "r²SCAN+rVV10 single point, with a search for lower electronic states, in the DFT code, 3 runs (128 to 156 atoms): 34 to 123 s each on one H200.", "r²SCAN+rVV10 single point, with a search for lower electronic states, in the DFT code, 8 runs (129 to 157 atoms): 798 to 2,226 s each on 16 vCPUs (AMD EPYC, AMD EPYC 9755, Intel Xeon).", "rev-vdW-DF2 stresses of the perfect crystal, for its lattice, in the DFT code (8 atoms): 12 s on 16 vCPUs (AMD EPYC).", "rev-vdW-DF2 single point, with a search for lower electronic states, in the DFT code, 4 runs (128 to 157 atoms): 22 to 37 s each on one H100.", "RPBE+D4 stresses of the perfect crystal, for its lattice, in the DFT code (8 atoms): 8 s on 16 vCPUs (AMD EPYC).", "RPBE+D4 single point, with a search for lower electronic states, in the DFT code, 3 runs (129 to 157 atoms): 22 to 41 s each on one H100.", "RPBE+D4 single point, with a search for lower electronic states, in the DFT code, 2 runs (128 to 156 atoms): 18 to 23 s each on one H200.", "rev-vdW-DF2 single point, with a search for lower electronic states, in the DFT code, 2 runs (157 atoms): 1,258 to 1,715 s each on 16 vCPUs (Intel Xeon).", "rev-vdW-DF2 single point, with a search for lower electronic states, in the DFT code, 2 runs (156 atoms): 22 to 27 s each on one H200.", "RPBE+D4 single point, with a search for lower electronic states, in the DFT code, 3 runs (157 atoms): 462 to 1,265 s each on 16 vCPUs (Intel Xeon).", "r²SCAN+rVV10 relaxation (156 atoms): 47 s on one H200.", "r²SCAN+rVV10 relaxation, 16 runs (156 to 157 atoms): 692 to 2,744 s each on 16 vCPUs (AMD EPYC, AMD EPYC 9755, Intel Xeon).", "r²SCAN+rVV10 single point, with a search for lower electronic states, in the DFT code, 3 runs (157 atoms): 1,257 to 1,421 s each on 32 vCPUs (AMD EPYC, AMD EPYC 9755)."]}